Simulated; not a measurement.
{"formula": "Sr2GaBi5", "space_group": "I4mm", "property": "optical response and colour of a metal", "method": {"name": "r²SCAN+rVV10", "program": "dft", "known_error": "In our tests on 21 metals, its reflectance near 633 nm missed the measured one by 4 percentage points in the median, but by 19 to 28 in copper, TiN and AuAl₂, and in an earlier test by 38 in VN."}, "notes": ["The spectrum is that of independent particles, without local fields or spin–orbit coupling. The free electrons' damping isn't calculated, but taken as 0.1 eV. The transitions between bands are smeared by 0.1 eV, and their lifetimes, which would smooth peaks and dips, are left out.", "A reflectance is a flat surface's at normal incidence, and the colour is that of its mirror reflection in daylight. They and ε are means over polarisations. The film is free-standing and has that mean ε, and the sunlight is AM1.5G. The sphere is far smaller than the wavelength, and a value for a range is a mean over photon energy.", "The lowest plasmon is taken as the first energy at which ε₁ rises through zero with an ε₂ under 2, or under 5 if that zero is sharp. The strongest peak of energy loss can lie far higher. Over 8 eV ε₁ often grazes zero, so the plasmon can be many eV wide, and another zero could have counted. Its energy hasn't been tested against measurement."], "structure": {"cell": {"a": 6.891, "c": 10.437}, "sites": [["Sr", "4b", 0, 0.5, 0], ["Ga", "2a", 0, 0, 0.0599], ["Bi", "2a", 0, 0, 0.5037], ["Bi", "8c", 0.2485, 0.2485, 0.2504]], "relaxed_in": "r²SCAN+rVV10", "starting_structure": "a calculated one from the Alexandria database"}, "values": {"unscreened_plasma_energy_of_free_electrons_eV": 5.39, "least_unscreened_plasma_energy_over_polarisations_eV": 4.25, "polarisation_of_plasmon_and_onset": "across c", "lowest_plasmon_eV": 12.52, "interband_onset_eV": null, "reflectance_percent": {"450 nm": 68, "550 nm": 71, "633 nm": 71, "650 nm": 70}, "permittivity_at_633_nm": {"ε1": -15, "ε2": 21}, "interband_ε2": {"0.5 eV": 79, "0.75 eV": 58, "1 eV": 46, "1.25 eV": 35, "1.5 eV": 28, "2 eV": 20, "3 eV": 7.8, "5 eV": 5.4}, "plasmonic_quality_−ε1/ε2_at_633_nm": 0.69, "colour_CIELAB": {"L*": 87, "a*": -1, "b*": 2, "C*": 2}, "sunlight_absorbed_by_an_opaque_piece_percent": 28, "daylight_through_a_10_nm_film_percent": 22, "width_of_hyperbolic_range_eV": 0.0, "absorption_of_a_small_sphere_in_water_um2_per_um3": {"400 to 700 nm": 15, "700 to 1350 nm": 3.4}, "mean_interband_ε2_from_800_to_2500_nm": 46}, "ground_state": {"method": "r²SCAN+rVV10", "program": "dft", "energy_above_hull_meV_per_atom": 87, "magnetic_order": "none"}, "notes_on_the_results": {"notes": ["The free electrons' plasma energy is 5.39 eV (5.9 across c and 4.2 along c). The plasmon is given for light polarised across c, where the crystal conducts best. With the transitions between bands, the lowest plasmon lies at 12.52 eV, where that polarisation's ε₁ rises through zero and ε₂, with the free electrons' part, is 0.56.", "For light polarised across c, the ε₂ of the transitions between bands is already over 1 at 0.3 eV, the lowest energy that is looked at, so no onset is given. A clear window, in which it stays under 1 just above the plasmon, is looked for only where the plasmon lies under 5 eV.", "At 633 nm, by axis, ε is −19 + 19i across c and −6.5 + 25i along c. Depending on the polarisation, it reflects 75% across c and 62% along c, a contrast of 12 points by the unrounded values.", "The absorption of a small sphere of it in water has no strong, clear peak between 0.5 and 5 eV, but rises to 96 μm² per μm³ by 5 eV. The sphere's plasmon needs ε₁ near −3.5 and a small ε₂."]}, "run_times": {"this_property": ["r²SCAN+rVV10 single point with independent-particle optics (8 atoms, 245 k-points, 134 bands, k·p interpolation between the k-points): 85 s on 4 vCPUs (AMD EPYC)."]}}